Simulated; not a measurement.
{"reaction": "[TiF₃(H₂O)₃] + F⁻ ⇌ [TiF₄(H₂O)₂]⁻ + H₂O", "what": "Binding of F⁻, to give Ti(III) with 4 × fluoride, at a net charge of −1", "ligand": {"name": "fluoride", "as_a_neutral_molecule": "HF", "SMILES_without_its_movable_protons,_and_with_its_donors_numbered": "[F-:1]"}, "about": "An equilibrium in water at 25 °C and infinite dilution, of the sort that decides what wet etches, cleans and polishes dissolve and keep in solution. A complex here has one central atom, and is given in its lowest form found, with whatever number of bound waters that has. Ions and ligands are crossed to fill series, so many of these species would really precipitate, polymerise or react further, or form too slowly to be seen, and none of that is considered.", "series": ["Binding of F⁻, to give M(III) with 4 × fluoride, at a net charge of −1", "Binding of L, with a charge of −1, to give Ti(III) with 4 × L, at a net charge of −1", "Binding of F⁻, to give Ti(III) with n × fluoride, at a net charge of +3 − n"], "method": {"solvent": "There are two models of the water, both inside a continuum. The fuller one gives each solute 12 explicit outer waters, beyond any that are bound to its centre. The other has no outer waters. The continuum has no hydrogen bonds, and hydrates small or highly charged ions too weakly, so without outer waters a reaction that neutralises charge is often too favourable by many powers of ten.", "structures": "The learned potential OrbMol-v2, with a cheap continuum and corrections from DFT, searched the number of bound waters, the donors, the protons' places, the shape and the conformation. The lowest forms were then relaxed in B3LYP-D4 by PySCF, in C-PCM water with SMD's radii, with def2-SVP on H to F, def2-TZVP on heavier atoms (less the main groups' f functions), and diffuse functions on N, chalcogens and halogens. They were ranked by their free energy in ωB97M-V, the main method, less 8 kJ/mol for each bound water, which is our estimate of its gain from outer waters. The lowest was given outer waters, as were any close second and any likely form with one or two more bound waters, which may last only among outer ones. The lowest of those was then taken, by that method and the potential's vibrations, or by DFT's own where those were in doubt. It's used in every method. The model with no outer waters uses the form from which that cluster was begun, which needn't be its own lowest. Except under its clusters, a species is described below as it is with no outer waters.", "outer_waters": "The learned potential searched about 250 arrangements of the outer waters on that form, and B3LYP-D4 relaxed the whole of the likeliest cluster in which the solute keeps its protons and ligands. Its vibrations are from one-sided differences of DFT's forces, less the potential's estimate of their anharmonic error. A solute X has the chemical potential of X(H₂O)₁₂, less that of (H₂O)₁₂ at a twelfth of the liquid's concentration. One minimum so stands for the liquid's many arrangements. Bound waters may come off as it relaxes, which leaves more than 12 outer ones, and those further ones are subtracted at water's own chemical potential. The solute's conformation isn't searched again among the waters, so it may keep an inner hydrogen bond that they would really open. A free ligand, or an ion with only water's ligands, usually has the mean of two or three independent searches. Any CCSD(T) value with outer waters is ωB97M-V's, plus what CCSD(T) changes in the reaction without them, in which each proton is for this counted as H₃O⁺ less H₂O. There is none if a species has another form among the waters.", "free_energies": "All methods share the terms for nuclear motion: a rigid rotor with B3LYP-D4's unscaled harmonic vibrations, from differences of its forces, with Grimme's free-rotor entropy for modes under about 100 cm⁻¹. Small imaginary wavenumbers, which waters' nearly free turns often give, count as real. The terms include the spin's multiplicity and the symmetry number, which for a complex and its clusters is that of its donors on the nearest ideal polyhedron, halved if it's chiral and its ligand isn't. A linear complex has the whole molecule's, if that is larger. Other forms, conformers and orbital degeneracy aren't counted. Solutes are at 1 mol/L, and water is the pure liquid.", "stand_ins": "So it searched again, with a closed-shell element standing in for the centre, for the outer waters of [TiF₃(H₂O)₃], and for the forms and outer waters of [TiF₄(H₂O)₂]⁻. DFT relaxed both results with the real element, and the second was taken if it was clearly lower or a new form.", "energies": "Final energies are single points by PySCF, in the def2-TZVPD basis with density fitting, in SMD's continuum of water at 25 °C, with SMD18's radii for Br and I and at least 2 Å for each metal. Elements past Kr have def2's scalar-relativistic core potentials, and there is no other relativity, no spin–orbit coupling and no counterpoise correction. The second continuum is C-PCM, with 1.2 times the van der Waals radii (1.32 Å for H, and at least 2.4 Å for metals) and no surface tensions. The values in a vacuum are on the same structures. There most ions with two or more negative charges don't bind their last electrons, which only the basis holds in. Open shells are unrestricted. Several fillings of the centre's open shell were tried where its levels lie close.", "water": "With outer waters, a water molecule's chemical potential is the step from (H₂O)₁₂ to (H₂O)₁₃, by the means of about 16 searches of each. Without them, it's that of one molecule in the continuum, at 55.34 mol/L.", "properties": "Charges, spins and Wiberg's bond orders are of ωB97M-V's orbitals in SMD, in intrinsic atomic orbitals that are built on the free atoms' Hartree–Fock orbitals. The frontier levels are that calculation's too, where the lowest empty one is often a diffuse state, and the dipole is about the centre of mass.", "tests": "Of 464 species that were searched again with twice the starts, 13 came out over 14 kJ/mol lower with outer waters, which is 2.5 powers of ten in a constant, and 13 as much higher. The largest fall was 25 kJ/mol. Of 925 searches of outer waters on ions that had several, 1 ended over 25 kJ/mol above their middle one, or the lower of two. Such a stray is left out, but wouldn't be noticed in a complex with a ligand, which nearly always has only one. In 189 reactions with no outer waters, ωB97M-V/def2-QZVPPD was 2.9 kJ/mol from the main method on average (4.2% of their free energies' mean size). In 189 reactions with no outer waters, ωB97M-V by Psi4 was 0.9 kJ/mol from the main method on average (1.3% of their free energies' mean size).", "runs": "The runs below include those on rival forms, whose warnings needn't apply to the forms that are used."}, "results": [{"model": "with 12 outer waters", "equation": "[TiF₃(H₂O)₃] + F⁻ ⇌ [TiF₄(H₂O)₂]⁻ + H₂O", "known_error": "Against 553 binding constants that were measured, or follow from measured constants, ωB97M-V's values with 12 outer waters were 2.5 powers of ten off on average (50% of their mean size), with a mean error of +1.8. The other methods' average misses were: PBE0-D3(BJ) 3.3, r²SCAN-D4 2.9, CCSD(T) 2.5 (on 131). Between like-charged cases that differ only in the ion or the ligand, the 2741 changes were off by 67% of their measured mean size, and 92% of the 1754 of a power of ten or more had the right sign. Within one oxidation state, the 2708 changes were off by 67% of their measured mean size, and 92% of the 1736 of a power of ten or more had the right sign. The check of ωB97M-V, whose marks were 2 powers of ten, 50% and 85%, was missed. For the 270 with a ligand that we class, like this one, as binding by one donor, the mean error was +0.3, with a standard deviation of 1.9. For the 16 with this case's charges, the mean error was −0.1, with a standard deviation of 2.0. For the 44 with this ligand, the mean error was +0.1, with a standard deviation of 1.5. Too few have this ion to give an error for those.", "scatter": "Independent searches of one solute's outer waters scatter by about 6 kJ/mol, which here is a standard deviation of about 1.5 in the value.", "log₁₀ K of binding": {"ωB97M-V": 3.3, "PBE0-D3(BJ)": 1.9, "r²SCAN-D4": 2.8}, "agreement": "The 3 methods agree in sign, and span 1.4, or 42% of ωB97M-V's value. They share the structures and the model of the water, whose errors aren't in that spread."}, {"model": "with no outer waters", "equation": "[TiF₃(H₂O)₃] + F⁻ ⇌ [TiF₄(H₂O)₂]⁻ + H₂O", "known_error": "Against 553 binding constants that were measured, or follow from measured constants, ωB97M-V's values with no outer waters were 9.3 powers of ten off on average (185% of their mean size), with a mean error of +9.3. The other methods' average misses were: PBE0-D3(BJ) 10.0, r²SCAN-D4 10.1, LC-ωPBE-D3(BJ) 10.4, CCSD(T) 9.1 (on 188). Between like-charged cases that differ only in the ion or the ligand, the 2741 changes were off by 121% of their measured mean size, and 93% of the 1754 of a power of ten or more had the right sign. Within one oxidation state, the 2708 changes were off by 120% of their measured mean size, and 93% of the 1736 of a power of ten or more had the right sign. The check of ωB97M-V, whose marks were 2 powers of ten, 50% and 85%, was missed. For the 270 with a ligand that we class, like this one, as binding by one donor, the mean error was +6.9, with a standard deviation of 5.1. For the 16 with this case's charges, the mean error was +8.7, with a standard deviation of 4.2. For the 44 with this ligand, the mean error was +14.4, with a standard deviation of 3.7. Too few have this ion to give an error for those.", "log₁₀ K of binding": {"ωB97M-V": 14.1, "PBE0-D3(BJ)": 14.0, "r²SCAN-D4": 14.8, "LC-ωPBE-D3(BJ)": 13.4}, "agreement": "The 4 methods agree in sign, and span 1.4, or 10% of ωB97M-V's value. They share the structures and the model of the water, whose errors aren't in that spread.", "in_another_continuum": {"ωB97M-V in C-PCM": 14.8}}], "free_energy's_parts_kJ_per_mol": {"ωB97M-V energy in a vacuum": -192.2, "ωB97M-V SMD solvation": 118.5, "B3LYP-D4 nuclear motion, with spin and symmetry": -6.6, "total with no outer waters": -80.3, "ωB97M-V change to the model with outer waters": 61.5, "total with 12 outer waters": -18.8}, "species": [{"species": "[TiF₃(H₂O)₃]", "spin": "doublet", "spins_tried": ["doublet"], "ωB97M-V_⟨S²⟩": 0.751, "coordination_number": 6, "shape": "octahedral", "opposite_each_other": ["F and F", "F and H₂O", "H₂O and H₂O"], "bonds_to_the_centre": [{"donor": "F", "B3LYP-D4_lengths_Å": [1.878, 1.88, 1.923], "ωB97M-V_bond_orders": [0.63, 0.63, 0.56]}, {"donor": "H₂O", "B3LYP-D4_lengths_Å": [2.169, 2.172, 2.275], "ωB97M-V_bond_orders": [0.3, 0.3, 0.22]}], "ωB97M-V_charges_e": {"Ti": 1.45, "F, on average": -0.64, "H₂O, on average": 0.15}, "ωB97M-V_spin_on_the_centre": 0.96, "most_positive_proton": {"on": "O", "ωB97M-V_charge_e": 0.436, "B3LYP-D4_bond_length_Å": 0.971}, "ωB97M-V_levels_eV": {"highest filled": -7.912, "lowest empty": 0.557}, "ωB97M-V_dipole_D": 8.23, "ωB97M-V_SMD_solvation_energy_kJ_per_mol": -165.4, "B3LYP-D4_zero_point_energy_kJ_per_mol": 207.3, "symmetry_number": 2, "searched": {"relaxations by the learned potential": 176, "constitutions ranked by DFT": 8, "forms that DFT began to relax": 9}, "other_forms": [{"form": "[TiF₃(H₂O)₂]", "spin": "doublet", "shape": "trigonal bipyramidal", "donors": {"F": 3, "H₂O": 2}, "free_energy_above_it_with_no_outer_waters_kJ_per_mol": {"ωB97M-V": 18.1, "PBE0-D3(BJ)": 11.2, "r²SCAN-D4": 16.9, "LC-ωPBE-D3(BJ)": 12.4}}], "its_clusters_with_outer_waters": [{"hydrogen_bonds_given_to_the_outer_waters": 6, "hydrogen_bonds_taken_from_them": 6, "ωB97M-V_charge_on_them_e": 0.16, "B3LYP-D4_bonds_to_the_centre_Å": {"F": [1.895, 1.935, 1.944], "H₂O": [2.119, 2.145, 2.272]}, "ωB97M-V_chemical_potential_less_that_with_no_outer_waters_kJ_per_mol": -24.5}]}, {"species": "F⁻", "spin": "singlet", "ωB97M-V_most_negative_donor's_charge_e": -1.0, "ωB97M-V_levels_eV": {"highest filled": -10.196, "lowest empty": 3.901}, "ωB97M-V_dipole_D": 0.0, "ωB97M-V_SMD_solvation_energy_kJ_per_mol": -358.7, "B3LYP-D4_zero_point_energy_kJ_per_mol": 0.0, "symmetry_number": 1, "its_clusters_with_outer_waters": [{"hydrogen_bonds_given_to_the_outer_waters": 0, "hydrogen_bonds_taken_from_them": 5, "ωB97M-V_charge_on_them_e": -0.36, "ωB97M-V_chemical_potential_less_that_with_no_outer_waters_kJ_per_mol": -73.5}, {"hydrogen_bonds_given_to_the_outer_waters": 0, "hydrogen_bonds_taken_from_them": 4, "ωB97M-V_charge_on_them_e": -0.35, "ωB97M-V_chemical_potential_less_that_with_no_outer_waters_kJ_per_mol": -68.4}, {"hydrogen_bonds_given_to_the_outer_waters": 0, "hydrogen_bonds_taken_from_them": 4, "ωB97M-V_charge_on_them_e": -0.33, "ωB97M-V_chemical_potential_less_that_with_no_outer_waters_kJ_per_mol": -70.5}]}, {"species": "[TiF₄(H₂O)₂]⁻", "spin": "doublet", "spins_tried": ["doublet"], "ωB97M-V_⟨S²⟩": 0.751, "coordination_number": 6, "shape": "octahedral", "opposite_each_other": ["F and F", "F and H₂O", "F and H₂O"], "bonds_to_the_centre": [{"donor": "F", "B3LYP-D4_lengths_Å": [1.896, 1.897, 1.946, 1.946], "ωB97M-V_bond_orders": [0.59, 0.59, 0.53, 0.53]}, {"donor": "H₂O", "B3LYP-D4_lengths_Å": [2.298, 2.299], "ωB97M-V_bond_orders": [0.21, 0.21]}], "ωB97M-V_charges_e": {"Ti": 1.44, "F, on average": -0.67, "H₂O, on average": 0.11}, "ωB97M-V_spin_on_the_centre": 0.94, "most_positive_proton": {"on": "O", "ωB97M-V_charge_e": 0.427, "B3LYP-D4_bond_length_Å": 0.971}, "ωB97M-V_levels_eV": {"highest filled": -7.093, "lowest empty": 0.691}, "ωB97M-V_dipole_D": 14.49, "ωB97M-V_SMD_solvation_energy_kJ_per_mol": -374.7, "B3LYP-D4_zero_point_energy_kJ_per_mol": 144.4, "symmetry_number": 2, "searched": {"relaxations by the learned potential": 352, "constitutions ranked by DFT": 11, "forms that DFT began to relax": 16}, "other_forms": [{"form": "[TiF₄(H₂O)]⁻", "spin": "doublet", "shape": "trigonal bipyramidal", "donors": {"F": 4, "H₂O": 1}, "free_energy_above_it_with_no_outer_waters_kJ_per_mol": {"ωB97M-V": 13.4, "PBE0-D3(BJ)": 6.2, "r²SCAN-D4": 12.0, "LC-ωPBE-D3(BJ)": 7.5}}], "B3LYP-D4_harmonic_wavenumbers_cm⁻¹": "63i 42i 97 108 130 147 160 165 188 208 212 245 283 371 384 470 477 489 504 518 549 1570 1575 3760 3761 3834 3834", "B3LYP-D4_atoms_Å": "Ti 0.000 0.000 0.000; F -0.230 0.133 1.878; F 0.868 0.006 -1.686; F -1.508 1.118 -0.509; F -0.992 -1.655 -0.252; O 1.825 -1.259 0.601; O 1.236 1.913 0.307; H 2.584 -1.157 0.005; H 2.038 1.958 -0.238; H 2.172 -1.063 1.486; H 1.543 2.042 1.219", "its_clusters_with_outer_waters": [{"hydrogen_bonds_given_to_the_outer_waters": 4, "hydrogen_bonds_taken_from_them": 6, "ωB97M-V_charge_on_them_e": -0.07, "B3LYP-D4_bonds_to_the_centre_Å": {"F": [1.903, 1.936, 1.979, 1.984], "H₂O": [2.153, 2.244]}, "ωB97M-V_chemical_potential_less_that_with_no_outer_waters_kJ_per_mol": -42.8}], "the_first_cluster's_B3LYP-D4_atoms_Å": "Ti 0.000 0.000 0.000; F 0.115 0.581 1.843; F 0.091 -0.394 -1.859; F -1.688 0.999 -0.259; F -0.939 -1.695 0.427; O 1.852 -1.082 0.181; O 1.175 1.871 -0.392; H 2.670 -0.675 -0.204; H 1.596 1.881 -1.287; H 2.103 -1.572 1.002; H 1.939 1.956 0.227; O 3.446 1.891 1.198; H 3.205 1.349 1.995; H 3.877 2.691 1.532; O -1.723 2.490 -2.436; H -1.574 3.400 -2.139; H -1.711 1.945 -1.607; O 2.337 -2.346 2.530; H 1.392 -2.611 2.704; H 2.861 -3.161 2.555; O 3.971 0.202 -0.940; H 3.501 0.654 -1.670; H 3.975 0.864 -0.214; O 0.080 -3.971 -0.756; H 0.966 -3.768 -1.129; H -0.238 -3.132 -0.364; O 0.185 1.776 -4.270; H -0.509 2.044 -3.615; H 0.144 2.443 -4.971; O 2.452 0.380 3.223; H 2.617 -0.578 3.099; H 1.567 0.498 2.817; O -1.042 -0.413 4.098; H -0.472 -0.147 4.836; H -0.660 0.037 3.313; O -0.307 -2.795 2.817; H -0.580 -2.062 3.413; H -0.572 -2.467 1.927; O 2.465 1.766 -2.818; H 2.950 2.581 -3.018; H 1.674 1.772 -3.421; O 2.017 -1.326 -3.438; H 1.295 -0.956 -2.879; H 2.669 -0.610 -3.482; O 2.634 -3.518 -1.903; H 3.195 -3.213 -1.174; H 2.492 -2.713 -2.460"}], "run_times": ["a search by a learned potential (OrbMol-v2, with a cheap continuum), with single points and forces by B3LYP-D4 in C-PCM water in PySCF, 2 runs (14 to 16 atoms): 157 to 267 s each on 8 vCPUs (AMD EPYC).", "relaxation of the likeliest forms by B3LYP-D4 in C-PCM water, in PySCF, 3 runs (11 to 16 atoms): 538 to 815 s each on 8 vCPUs (AMD EPYC).", "a search by a learned potential (OrbMol-v2, with a cheap continuum), with single points by B3LYP-D4 in C-PCM water in PySCF (3 atoms): 18 s on 8 vCPUs (AMD EPYC).", "relaxation of the likeliest forms by B3LYP-D4 in C-PCM water, in PySCF (3 atoms): 17 s on 4 vCPUs (AMD EPYC).", "vibrations by B3LYP-D4 in C-PCM water, in PySCF, 3 runs (3 to 10 atoms): 5 to 182 s each on 4 vCPUs (AMD EPYC).", "def2-TZVPD single points in PySCF, in four functionals in SMD water, and in ωB97M-V also in C-PCM and a vacuum, 9 runs (1 to 13 atoms): 8 to 335 s each on 4 vCPUs (AMD EPYC).", "vibrations by B3LYP-D4 in C-PCM water, in PySCF, 2 runs (11 to 13 atoms): 136 to 158 s each on 16 vCPUs (AMD EPYC, Intel Xeon).", "a search of outer waters by a learned potential (OrbMol-v2, with a cheap continuum), 5 runs (37 to 49 atoms): 409 to 813 s each on 32 vCPUs (AMD EPYC).", "relaxation with outer waters by B3LYP-D4 in C-PCM water, in PySCF, 7 runs (37 to 49 atoms): 219 to 2,997 s each on 16 vCPUs (AMD EPYC).", "a search of outer waters by a learned potential (OrbMol-v2, with a cheap continuum), with a closed-shell stand-in for the centre, 2 runs (47 to 49 atoms): 735 to 885 s each on 32 vCPUs (Intel Xeon).", "vibrations with outer waters by B3LYP-D4 in C-PCM water, in PySCF, 8 runs (37 to 49 atoms): 590 to 1,897 s each on 32 vCPUs (AMD EPYC, Intel Xeon).", "def2-TZVPD single points in PySCF, in three functionals in SMD water, 2 runs (47 to 49 atoms): 1,042 to 1,595 s each on 16 vCPUs (AMD EPYC).", "single point by B3LYP-D4 in C-PCM water, in PySCF (1 atoms): 10 s on 4 vCPUs (AMD EPYC).", "def2-TZVPD single points in PySCF, in three functionals in SMD water, 3 runs (37 atoms): 510 to 528 s each on 8 vCPUs (AMD EPYC).", "a search by a learned potential (OrbMol-v2, with a cheap continuum and a closed-shell stand-in for the centre), with single points and forces by B3LYP-D4 in C-PCM water in PySCF (11 atoms): 173 s on 8 vCPUs (AMD EPYC)."]}